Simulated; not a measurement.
{"formula": "YBiS3", "space_group": "P2_1/m", "property": "infrared spectrum", "method": {"name": "r²SCAN+rVV10, from the harmonic vibrations at Γ and the Born charges, with the response to a field in r²SCAN", "program": "dft", "known_error": "In our tests of r²SCAN on 200 measured infrared and Raman lines of 41 crystals, half of the frequencies were within 1.6% and nine in ten within 7%, soft ones worst, but no intensity was compared with a measurement."}, "notes": ["By symmetry, the optical modes are 10Ag + 5Bg, seen in Raman spectra alone; and 4Au + 8Bu, seen in infrared spectra alone.", "Only a few kinds of bond are examined in naming a mode's motion, so it may also stretch others.", "The lines are at their harmonic, transverse frequencies. Stability away from Γ wasn't calculated. Intensities are areas, averaged over directions and for a mole of the formula as it's written. A relative one has the largest as 100, and is null where symmetry forbids the line. Brackets give the direction of the field that is absorbed. Only the main shares of the kinetic energy are given.", "The values leave out spin–orbit coupling.", "The remaining notes are on the crystal's structure and ground state.", "Without spin–orbit coupling, the gap in r²SCAN+rVV10 of a compound of Pb, Bi or Po can be far wider than the real one, as it is in PbTe and Bi₂Te₃.", "With spin–orbit coupling a gap in r²SCAN+rVV10 is usually too narrow, so it needn't be nearer the real one than the gap without."], "values": {"infrared_active_lines": 12, "strongest_line_cm-1": 169, "its_intensity_km_per_mol": 847, "total_intensity_km_per_mol": 2698, "highest_polar_longitudinal_frequency_cm-1": 319, "lines": [{"frequency_cm-1": 46, "symmetry": "Bg", "relative_intensity": null, "raman_active": true, "kinetic_energy": "Bi 91%"}, {"frequency_cm-1": 54, "symmetry": "Ag", "relative_intensity": null, "raman_active": true, "kinetic_energy": "Bi 81%"}, {"frequency_cm-1": 56, "symmetry": "Ag", "relative_intensity": null, "raman_active": true, "kinetic_energy": "Bi 72%, Y 16%"}, {"frequency_cm-1": 69, "symmetry": "Au (∥ b)", "relative_intensity": 5, "raman_active": false, "kinetic_energy": "Y 41%, Bi 40%, S 19%"}, {"frequency_cm-1": 74, "symmetry": "Bu (⊥ b)", "relative_intensity": 0, "raman_active": false, "kinetic_energy": "Y 53%, Bi 36%"}, {"frequency_cm-1": 85, "symmetry": "Bg", "relative_intensity": null, "raman_active": true, "kinetic_energy": "Y 74%, S 23%"}, {"frequency_cm-1": 114, "symmetry": "Ag", "relative_intensity": null, "raman_active": true, "kinetic_energy": "Y 51%, S 35%"}, {"frequency_cm-1": 121, "symmetry": "Ag", "relative_intensity": null, "raman_active": true, "kinetic_energy": "Y 68%, S 21%"}, {"frequency_cm-1": 128, "symmetry": "Bu (⊥ b)", "relative_intensity": 17, "raman_active": false, "kinetic_energy": "S 45%, Bi 35%, Y 20%"}, {"frequency_cm-1": 169, "symmetry": "Au (∥ b)", "relative_intensity": 100, "raman_active": false, "kinetic_energy": "S 83%", "motion": "stretches Bi–S and Y–S"}, {"frequency_cm-1": 186, "symmetry": "Bg", "relative_intensity": null, "raman_active": true, "kinetic_energy": "S 94%", "motion": "stretches Bi–S and Y–S"}, {"frequency_cm-1": 192, "symmetry": "Bu (⊥ b)", "relative_intensity": 76, "raman_active": false, "kinetic_energy": "S 76%, Y 23%", "motion": "stretches Bi–S and Y–S"}, {"frequency_cm-1": 200, "symmetry": "Ag", "relative_intensity": null, "raman_active": true, "kinetic_energy": "S 84%, Y 15%", "motion": "stretches Y–S and Bi–S"}, {"frequency_cm-1": 220, "symmetry": "Au (∥ b)", "relative_intensity": 6, "raman_active": false, "kinetic_energy": "S 82%, Y 16%", "motion": "stretches Y–S"}, {"frequency_cm-1": 220, "symmetry": "Ag", "relative_intensity": null, "raman_active": true, "kinetic_energy": "S 87%", "motion": "stretches Y–S and Bi–S"}, {"frequency_cm-1": 222, "symmetry": "Bu (⊥ b)", "relative_intensity": 26, "raman_active": false, "kinetic_energy": "S 73%, Y 24%", "motion": "stretches Y–S"}, {"frequency_cm-1": 226, "symmetry": "Bg", "relative_intensity": null, "raman_active": true, "kinetic_energy": "S 98%", "motion": "stretches Bi–S"}, {"frequency_cm-1": 230, "symmetry": "Au (∥ b)", "relative_intensity": 31, "raman_active": false, "kinetic_energy": "S 91%", "motion": "stretches Y–S"}, {"frequency_cm-1": 233, "symmetry": "Bg", "relative_intensity": null, "raman_active": true, "kinetic_energy": "S 79%, Y 20%", "motion": "stretches Y–S"}, {"frequency_cm-1": 235, "symmetry": "Ag", "relative_intensity": null, "raman_active": true, "kinetic_energy": "S 85%, Y 15%", "motion": "stretches Y–S"}, {"frequency_cm-1": 246, "symmetry": "Bu (⊥ b)", "relative_intensity": 26, "raman_active": false, "kinetic_energy": "S 86%"}, {"frequency_cm-1": 252, "symmetry": "Bu (⊥ b)", "relative_intensity": 17, "raman_active": false, "kinetic_energy": "S 76%", "motion": "stretches Bi–S"}, {"frequency_cm-1": 259, "symmetry": "Ag", "relative_intensity": null, "raman_active": true, "kinetic_energy": "S 86%", "motion": "stretches Bi–S"}, {"frequency_cm-1": 275, "symmetry": "Ag", "relative_intensity": null, "raman_active": true, "kinetic_energy": "S 86%", "motion": "stretches Y–S"}, {"frequency_cm-1": 275, "symmetry": "Bu (⊥ b)", "relative_intensity": 11, "raman_active": false, "kinetic_energy": "S 92%", "motion": "stretches Y–S and Bi–S"}, {"frequency_cm-1": 279, "symmetry": "Bu (⊥ b)", "relative_intensity": 4, "raman_active": false, "kinetic_energy": "S 91%", "motion": "stretches Bi–S"}, {"frequency_cm-1": 291, "symmetry": "Ag", "relative_intensity": null, "raman_active": true, "kinetic_energy": "S 92%", "motion": "stretches Bi–S"}]}, "structure": {"cell": {"a": 7.118, "b": 3.995, "c": 9.071, "beta": 90.48}, "sites": [["Y", "2e", 0.0751, 0.25, 0.1959], ["Bi", "2e", 0.4149, 0.25, 0.8017], ["S", "2e", 0.096, 0.25, 0.6577], ["S", "2e", 0.4174, 0.25, 0.3399], ["S", "2e", 0.7824, 0.25, 0.9899]], "relaxed_in": "r²SCAN+rVV10", "starting_structure": "a calculated one from the Alexandria database"}, "ground_state": {"method": "r²SCAN+rVV10", "program": "dft", "energy_above_hull_meV_per_atom": 53, "magnetic_order": "none"}, "notes_on_the_results": {"notes": ["The Born charges, as means over directions and each element's atoms, are 3.67 for Y, 3.96 for Bi and −2.55 for S. A line's dipole needn't follow from the mean Born charges, since their principal values run from 2.43 to 4.52 for Y, from 2.12 to 5.21 for Bi and from −3.62 to −0.92 for S."]}, "run_times": {"this_property": ["r²SCAN+rVV10 finite-difference Γ-point phonons with their ground state (10 atoms, 60 k-points): 76 s on 16 vCPUs (Intel Xeon).", "r²SCAN DFPT permittivity and Born charges with their ground state (10 atoms, 60 k-points, further k-points of its own for the field's response): 22 s on 16 vCPUs (AMD EPYC).", "Together these used 26 vCPU-minutes."]}}